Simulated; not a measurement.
{"material": "BaZr₀.₅Ti₀.₅O₃/LaSc₀.₇₅Lu₀.₂₅O₃ on BaSnO₃(001)", "family": "junctions of perovskite oxides", "design": {"substrate": "BaSnO3", "face": "001", "first": "BaZr0.5Ti0.5O3", "second": "LaSc0.75Lu0.25O3"}, "junction": "BaZr₀.₅Ti₀.₅O₃/LaSc₀.₇₅Lu₀.₂₅O₃ on BaSnO₃(001)", "structure": "perovskite", "substrate": "BaSnO₃", "face": "(001)", "method": {"program": "dft", "version": "0.2.0 for most permittivities and relaxations of superlattices for the spin–orbit shift of a valence edge with Lu 4f", "settings": "PAW at 520 eV. Each layer is relaxed in r²SCAN as a strained bulk crystal. Its band edges are those of a dielectric-dependent hybrid, which is PBE0 with its share of exact exchange set once to the inverse of the layer's electronic permittivity in r²SCAN. r²SCAN adds the shifts from a finer k-mesh and from spin–orbit coupling. The potentials at the atoms of an r²SCAN superlattice line up the two layers, whose middles are held while the interfaces relax, and the barriers are the mean of its two interfaces'. Its mesh is 2×2×2 wherever r²SCAN's shifts on that are within 0.02 eV of those on the hybrids' usual mesh."}, "check_against_measurements": {"summary": "The barrier for holes was compared with five measured junctions (Schafranek et al., 2011; Treske et al., 2015; Baniecki et al., 2017; Kim et al., 2019; Hoffmann et al., 2026), which are too few for a verdict. Two of the five are photoemission values that their authors think 0.3 and 0.4 eV too small, and two more junctions were left out since laboratories disagree. Its mean error was 0.58 eV in a value, more than the measured values' mean size of 0.34 eV, and 0.43 eV in a change between two junctions, which beats predicting no change (0.73 eV) only through one of the five. Two barriers calculated as 1.1 eV were measured as 0.16 and 0.30 eV, and one calculated as −0.54 eV as 0.15 eV. HSE06, which hadn't been chosen beforehand, did better on the same five, with 0.37 eV in a value and 0.16 eV in a change. The barrier for electrons did worse than predicting no change, with a mean error of 1.2 eV on six junctions, whose values were derived from valence offsets and gaps, or from tunnelling fits that their authors call underestimates (Kim et al., 2017 and 2019; Cho et al., 2021). Alloys and the gaps are unchecked.", "properties": {"barrier for holes": {"bar": "missed, with too few cases, an error in a change of 0.43 eV, against a bar of 0.35 and 0.73 for predicting no change, and an error in a value of 0.58 eV, against a bar of 0.17", "least_change_taken_as_resolved": "0.75 eV"}}, "failed": {"barrier for electrons": "an error in a change of 0.83 eV, against a bar of 0.13 and 0.27 for predicting no change"}}, "warnings": "An alloy is one small ordered cell, the interfaces are undoped, and the atoms don't vibrate. Whether a layer could be grown, or would relax its strain, separate or take another structure, is untested. Each bulk layer keeps a centre of inversion, so a ferroelectric is calculated unpolarised. The superlattice's free planes can polarise. In five junctions with a titanate, barring their moves in the plane changed the r²SCAN line-up by up to 0.05 eV. Relaxed in the DFT code's r²SCAN, eleven alloys' lattice constants lay from 0.1% below to 0.8% above the interpolated ones, so an alloy's strains can be out by that much. Two B cations in equal amounts are in rock-salt order, whose gap may be far from a random alloy's. The layers share an AO plane at one interface and a BO₂ plane at the other, and the barriers are the mean of the two. Those planes leave no charge even where the cations' valences differ, so any electron gas is left out.", "definitions": "The barrier for electrons is the second layer's conduction edge less the first's, and that for holes is the first's valence edge less the second's. Of the four methods, the last is the result. The substrate only sets the lattice in the plane. Strain is positive under tension, against a lattice that in an alloy is interpolated linearly between calculated ones.", "barriers_from_the_first_layer_into_the_second_eV": {"r²SCAN": {"electrons": 1.759, "holes": -0.253}, "HSE06": {"electrons": 2.062, "holes": -0.135}, "dielectric-dependent hybrid": {"electrons": 2.116, "holes": -0.007}, "that hybrid with spin–orbit coupling": {"electrons": 2.129, "holes": -0.022}}, "calculated_alignment": "between straddling and staggered, as one barrier is under 0.1 eV", "layers": [{"material": "BaZr₀.₅Ti₀.₅O₃", "is_an_ordered_model_of_an_alloy": true, "strains_along_the_cell_vectors_in_the_plane_percent": [0.76, 0.76], "principal_strains_in_the_plane_percent": [0.76, 0.76], "strain_along_the_growth_percent": -0.65, "mean_bonds_A": {"Zr–O": 2.116, "Ti–O": 1.996}, "mean_B_O_B_angles_degrees": {"in the plane": 179.9, "across the plane": 179.9}, "electronic_permittivity_r2scan": 5.13, "share_of_exact_exchange": 0.195, "orbitals_of_the_edges_r2scan": {"valence": {"O 2p": 1.0}, "conduction": {"O 2p": 0.013, "Zr 4d": 0.309, "Ti 3d": 0.677}}, "gap_eV": {"r²SCAN": 2.737, "HSE06": 3.798, "dielectric-dependent hybrid": 4.039, "that hybrid with spin–orbit coupling": 4.028}, "structure_before_relaxing_A": {"symbols": ["O", "O", "O", "O", "O", "O", "O", "O", "O", "O", "O", "O", "Zr", "Ti", "Ti", "Zr", "Ba", "Ba", "Ba", "Ba"], "cell": [[5.842, 0.0, 0.0], [0.0, 5.842, 0.0], [0.0, 0.0, 8.161893]], "positions": [[1.31445, 1.60655, -0.204063], [4.23545, 1.31445, 0.204063], [1.60655, 4.52755, -0.204063], [4.52755, 4.23545, 0.204063], [0.292078, 0.0, 2.040473], [2.628922, 2.921, 2.040473], [1.31445, 1.60655, 4.285009], [4.23545, 1.31445, 3.876884], [1.60655, 4.52755, 4.285009], [4.52755, 4.23545, 3.876884], [-0.292078, 0.0, 6.12142], [3.213078, 2.921, 6.12142], [0.0, 0.0, 0.0], [2.921, 2.921, 0.0], [0.0, 0.0, 4.080946], [2.921, 2.921, 4.080946], [2.921, 0.0, 2.040473], [0.0, 2.921, 2.040473], [2.921, 0.0, 6.12142], [0.0, 2.921, 6.12142]]}, "structure_after_relaxing_A": {"symbols": ["O", "O", "O", "O", "O", "O", "O", "O", "O", "O", "O", "O", "Zr", "Ti", "Ti", "Zr", "Ba", "Ba", "Ba", "Ba"], "cell": [[5.842, 0.0, 0.0], [0.0, 5.842, 0.0], [-0.000287, 0.0, 8.145988]], "positions": [[1.501274, 1.501535, 8.144991], [4.340526, 1.501439, 0.000956], [1.501187, 4.340561, 8.145032], [4.34044, 4.340465, 0.000997], [0.001292, -9.1e-05, 2.099739], [2.919564, 2.920909, 1.973255], [1.419383, 1.419561, 4.07395], [4.422417, 1.419465, 4.071997], [1.419296, 4.422535, 4.073991], [4.42233, 4.422439, 4.072038], [5.840421, 9.1e-05, 6.046249], [2.922149, 2.921091, 6.172733], [0.0, 0.0, 0.0], [2.921, 2.921, 0.0], [-0.000143, 0.0, 4.072994], [2.920857, 2.921, 4.072994], [2.920886, 2.8e-05, 2.036506], [-3e-05, 2.921028, 2.036488], [2.920827, -2.8e-05, 6.109482], [-0.000257, 2.920972, 6.1095]]}}, {"material": "LaSc₀.₇₅Lu₀.₂₅O₃", "is_an_ordered_model_of_an_alloy": true, "strains_along_the_cell_vectors_in_the_plane_percent": [1.11, 1.11], "principal_strains_in_the_plane_percent": [1.11, 1.11], "strain_along_the_growth_percent": -0.89, "mean_bonds_A": {"Sc–O": 2.125, "Lu–O": 2.195}, "warning": "The check against measurements took every spin–orbit shift from r²SCAN, so it doesn't test this layer's valence edge's, which is the hybrid's own.", "spin_orbit_shift_of_the_valence_edge": {"method": "the dielectric-dependent hybrid, in the DFT code's", "k_mesh": [2, 2, 2], "eV": 0.021}, "mean_B_O_B_angles_degrees": {"in the plane": 147.9, "across the plane": 144.1}, "electronic_permittivity_r2scan": 4.57, "share_of_exact_exchange": 0.219, "orbitals_of_the_edges_r2scan": {"valence": {"O 2p": 0.798, "Lu 4f": 0.177, "La 5d": 0.012}, "conduction": {"O 2p": 0.02, "Sc 3d": 0.563, "Lu 5d": 0.048, "La 5d": 0.095, "La 4f": 0.273}}, "gap_eV": {"r²SCAN": 4.243, "HSE06": 5.725, "dielectric-dependent hybrid": 6.148, "that hybrid with spin–orbit coupling": 6.135}, "structure_before_relaxing_A": {"symbols": ["O", "O", "O", "O", "O", "O", "O", "O", "O", "O", "O", "O", "Sc", "Sc", "Sc", "Lu", "La", "La", "La", "La"], "cell": [[5.842, 0.0, 0.0], [0.0, 5.842, 0.0], [0.0, 0.0, 8.118166]], "positions": [[1.31445, 1.60655, -0.202937], [4.23545, 1.31445, 0.202937], [1.60655, 4.52755, -0.202937], [4.52755, 4.23545, 0.202937], [0.292124, 0.0, 2.029542], [2.628876, 2.921, 2.029542], [1.31445, 1.60655, 4.262021], [4.23545, 1.31445, 3.856146], [1.60655, 4.52755, 4.262021], [4.52755, 4.23545, 3.856146], [-0.292124, 0.0, 6.088625], [3.213124, 2.921, 6.088625], [0.0, 0.0, 0.0], [2.921, 2.921, 0.0], [0.0, 0.0, 4.059083], [2.921, 2.921, 4.059083], [2.921, 0.0, 2.029542], [0.0, 2.921, 2.029542], [2.921, 0.0, 6.088625], [0.0, 2.921, 6.088625]]}, "structure_after_relaxing_A": {"symbols": ["O", "O", "O", "O", "O", "O", "O", "O", "O", "O", "O", "O", "Sc", "Sc", "Sc", "Lu", "La", "La", "La", "La"], "cell": [[5.842, 0.0, 0.0], [0.0, 5.842, 0.0], [-0.008942, -0.023537, 8.099484]], "positions": [[1.205865, 1.692094, 7.6704], [4.135301, 1.199446, 0.438841], [1.697757, 4.619017, 7.660642], [4.627193, 4.126369, 0.429084], [0.608052, 0.20914, 2.016023], [2.294661, 3.140546, 1.971583], [1.117964, 1.728014, 4.500126], [4.114466, 1.115834, 3.588054], [1.718592, 4.70263, 4.51143], [4.715095, 4.090449, 3.599357], [5.225006, -0.232677, 6.083461], [3.538397, 2.677918, 6.1279], [0.0, 0.0, 0.0], [2.921, 2.921, 0.0], [-0.004471, -0.011768, 4.049742], [2.916529, 2.909232, 4.049742], [2.974363, -0.246597, 1.990412], [-0.053681, 2.656094, 1.998193], [2.858695, 0.22306, 6.109072], [0.044739, 3.16237, 6.101291]]}}], "superlattice": {"thicknesses_A": {"BaZr₀.₅Ti₀.₅O₃": 22.4, "LaSc₀.₇₅Lu₀.₂₅O₃": 26.3}, "atoms_held": [1, 3, 6, 8, 11, 14, 17, 20, 23, 26, 29, 31, 34, 36, 39, 42, 45, 48, 51, 53, 56, 59, 63, 66, 70, 73, 76, 79, 82, 85, 89, 92, 95, 98, 102, 105, 108, 111, 115, 118], "structure_before_relaxing_A": {"symbols": ["O", "O", "O", "O", "O", "O", "O", "O", "O", "O", "O", "O", "O", "O", "O", "O", "O", "O", "O", "O", "O", "O", "O", "O", "O", "O", "O", "O", "O", "O", "O", "O", "O", "Zr", "Zr", "Zr", "Ti", "Ti", "Ti", "Ti", "Ti", "Zr", "Zr", "Zr", "Ba", "Ba", "Ba", "Ba", "Ba", "Ba", "Ba", "Ba", "Ba", "Ba", "Ba", "O", "O", "O", "O", "O", "O", "O", "O", "O", "O", "O", "O", "O", "O", "O", "O", "O", "O", "O", "O", "O", "O", "O", "O", "O", "O", "O", "O", "O", "O", "O", "O", "O", "O", "O", "O", "O", "O", "O", "Sc", "Sc", "Sc", "Sc", "Sc", "Sc", "Sc", "Sc", "Sc", "Sc", "Lu", "Lu", "Lu", "La", "La", "La", "La", "La", "La", "La", "La", "La", "La", "La", "La", "La"], "cell": [[5.842, 0.0, 0.0], [0.0, 5.842, 0.0], [-0.029851, -0.076495, 48.72479]], "positions": [[1.47171, 1.42504, 48.723793], [1.501274, 1.501535, 8.144991], [1.500987, 1.501535, 16.290979], [4.340239, 1.501439, 8.146944], [4.339952, 1.501439, 16.292932], [1.471623, 4.264066, 48.723834], [1.501187, 4.340561, 8.145032], [1.5009, 4.340561, 16.29102], [4.340153, 4.340465, 8.146985], [4.339866, 4.340465, 16.292973], [0.001292, -9.1e-05, 2.099739], [0.001005, -9.1e-05, 10.245727], [0.000718, -9.1e-05, 18.391715], [2.919564, 2.920909, 1.973255], [2.919277, 2.920909, 10.119243], [2.91899, 2.920909, 18.265231], [1.419383, 1.419561, 4.07395], [1.419096, 1.419561, 12.219938], [1.418809, 1.419561, 20.365926], [4.422417, 1.419465, 4.071997], [4.42213, 1.419465, 12.217985], [4.421843, 1.419465, 20.363973], [1.419296, 4.422535, 4.073991], [1.419009, 4.422535, 12.219979], [1.418722, 4.422535, 20.365967], [4.42233, 4.422439, 4.072038], [4.422043, 4.422439, 12.218026], [4.421756, 4.422439, 20.364014], [-0.001579, 9.1e-05, 6.046249], [-0.001866, 9.1e-05, 14.192237], [2.922149, 2.921091, 6.172733], [2.921862, 2.921091, 14.318721], [2.921575, 2.921091, 22.464709], [-0.0, -0.0, -0.0], [-0.000287, -0.0, 8.145988], [-0.000574, -0.0, 16.291976], [2.920713, 2.921, 8.145988], [2.920426, 2.921, 16.291976], [-0.000143, -0.0, 4.072994], [-0.00043, -0.0, 12.218982], [-0.000717, -0.0, 20.36497], [2.920857, 2.921, 4.072994], [2.92057, 2.921, 12.218982], [2.920283, 2.921, 20.36497], [2.920886, 2.8e-05, 2.036506], [2.920599, 2.8e-05, 10.182494], [2.920312, 2.8e-05, 18.328482], [-3e-05, 2.921028, 2.036488], [-0.000317, 2.921028, 10.182476], [-0.000604, 2.921028, 18.328464], [2.920827, -2.8e-05, 6.109482], [2.92054, -2.8e-05, 14.25547], [-0.000257, 2.920972, 6.1095], [-0.000544, 2.920972, 14.255488], [-0.000831, 2.920972, 22.401476], [1.211782, 1.709747, 23.997254], [1.20284, 1.68621, 32.096738], [1.193898, 1.662673, 40.196222], [4.132276, 1.193562, 24.865179], [4.123334, 1.170025, 32.964663], [4.114392, 1.146488, 41.064147], [4.135301, 1.199446, 0.438841], [1.703674, 4.63667, 23.987496], [1.694732, 4.613133, 32.08698], [1.68579, 4.589596, 40.186464], [4.624168, 4.120485, 24.855422], [4.615226, 4.096948, 32.954906], [4.606284, 4.073411, 41.05439], [4.627193, 4.126369, 0.429084], [0.605027, 0.203256, 26.442361], [0.596085, 0.179719, 34.541845], [0.587143, 0.156182, 42.641329], [2.291636, 3.134662, 26.397921], [2.282694, 3.111125, 34.497405], [2.273752, 3.087588, 42.596889], [1.114939, 1.72213, 28.926464], [1.105997, 1.698593, 37.025948], [1.097055, 1.675056, 45.125432], [4.111441, 1.10995, 28.014392], [4.102499, 1.086413, 36.113876], [4.093557, 1.062876, 44.21336], [1.715567, 4.696746, 28.937768], [1.706625, 4.673209, 37.037252], [1.697683, 4.649672, 45.136736], [4.71207, 4.084565, 28.025695], [4.703128, 4.061028, 36.125179], [4.694186, 4.037491, 44.224663], [5.230923, 5.626976, 22.410315], [5.221981, 5.603439, 30.509799], [5.213039, 5.579902, 38.609283], [5.204097, 5.556365, 46.708767], [3.535372, 2.672034, 30.554238], [3.52643, 2.648497, 38.653722], [3.517488, 2.62496, 46.753206], [-0.003025, -0.005884, 24.426338], [-0.011967, -0.029421, 32.525822], [-0.020909, -0.052958, 40.625306], [2.917975, 2.915116, 24.426338], [2.909033, 2.891579, 32.525822], [2.900091, 2.868042, 40.625306], [2.921, 2.921, 0.0], [-0.007496, -0.017652, 28.47608], [-0.016438, -0.041189, 36.575564], [-0.02538, -0.064726, 44.675048], [2.913504, 2.903348, 28.47608], [2.904562, 2.879811, 36.575564], [2.89562, 2.856274, 44.675048], [2.971338, 5.589519, 26.41675], [2.962396, 5.565982, 34.516234], [2.953454, 5.542445, 42.615718], [5.785294, 2.65021, 26.424531], [5.776352, 2.626673, 34.524015], [5.76741, 2.603136, 42.623499], [2.864612, 0.240713, 22.435926], [2.85567, 0.217176, 30.53541], [2.846728, 0.193639, 38.634894], [2.837786, 0.170102, 46.734378], [0.041714, 3.156486, 30.527629], [0.032772, 3.132949, 38.627113], [0.02383, 3.109412, 46.726597]]}, "structure_after_relaxing_A": {"symbols": ["O", "O", "O", "O", "O", "O", "O", "O", "O", "O", "O", "O", "O", "O", "O", "O", "O", "O", "O", "O", "O", "O", "O", "O", "O", "O", "O", "O", "O", "O", "O", "O", "O", "Zr", "Zr", "Zr", "Ti", "Ti", "Ti", "Ti", "Ti", "Zr", "Zr", "Zr", "Ba", "Ba", "Ba", "Ba", "Ba", "Ba", "Ba", "Ba", "Ba", "Ba", "Ba", "O", "O", "O", "O", "O", "O", "O", "O", "O", "O", "O", "O", "O", "O", "O", "O", "O", "O", "O", "O", "O", "O", "O", "O", "O", "O", "O", "O", "O", "O", "O", "O", "O", "O", "O", "O", "O", "O", "O", "Sc", "Sc", "Sc", "Sc", "Sc", "Sc", "Sc", "Sc", "Sc", "Sc", "Lu", "Lu", "Lu", "La", "La", "La", "La", "La", "La", "La", "La", "La", "La", "La", "La", "La"], "cell": [[5.842, 0.0, 0.0], [0.0, 5.842, 0.0], [-0.029851, -0.076495, 48.72479]], "positions": [[1.238349, 1.572345, 48.302395], [1.501274, 1.501535, 8.144991], [1.502533, 1.49882, 16.27185], [4.340239, 1.501439, 8.146944], [4.349894, 1.498373, 16.327231], [1.615922, 4.522028, 48.299051], [1.501187, 4.340561, 8.145032], [1.507015, 4.330026, 16.263968], [4.340153, 4.340465, 8.146985], [4.338664, 4.33559, 16.321043], [0.149506, 0.009387, 2.090867], [0.001005, -9.1e-05, 10.245727], [0.096102, -0.027923, 18.397181], [2.746686, 2.947637, 2.042972], [2.919277, 2.920909, 10.119243], [2.835275, 2.919676, 18.270115], [1.419198, 1.391206, 4.15023], [1.419096, 1.419561, 12.219938], [1.450518, 1.38554, 20.532863], [4.415211, 1.425832, 4.039522], [4.42213, 1.419465, 12.217985], [4.435952, 1.406496, 20.224822], [1.384284, 4.414633, 4.153721], [1.419009, 4.422535, 12.219979], [1.49677, 4.473807, 20.580551], [4.408108, 4.423596, 4.043164], [4.422043, 4.422439, 12.218026], [4.421374, 4.426202, 20.28814], [-0.039523, 0.001454, 6.05558], [-0.001866, 9.1e-05, 14.192237], [2.93216, 2.923175, 6.193923], [2.921862, 2.921091, 14.318721], [3.198349, 2.687968, 22.368703], [-0.047539, 0.037406, -0.014673], [-0.000287, 0.0, 8.145988], [-0.010528, 0.018327, 16.306909], [2.920713, 2.921, 8.145988], [2.889961, 2.946165, 16.286844], [0.057918, -0.023851, 4.093271], [-0.00043, 0.0, 12.218982], [-0.068957, 0.072517, 20.42185], [2.93733, 2.899188, 4.082159], [2.92057, 2.921, 12.218982], [2.922655, 2.999364, 20.367044], [2.94268, -0.033444, 2.103759], [2.920599, 2.8e-05, 10.182494], [2.899739, 0.034453, 18.324819], [-0.000315, 2.895724, 2.101271], [-0.000317, 2.921028, 10.182476], [-0.017227, 2.945671, 18.312064], [2.938795, -0.009067, 6.128664], [2.92054, -2.8e-05, 14.25547], [0.002228, 2.912139, 6.129406], [-0.000544, 2.920972, 14.255488], [0.023262, 2.998082, 22.416245], [1.347378, 1.601286, 24.170284], [1.20284, 1.68621, 32.096738], [1.195687, 1.662581, 40.185979], [4.211937, 1.207939, 24.752374], [4.123334, 1.170025, 32.964663], [4.117567, 1.154472, 41.054724], [4.156677, 1.221473, 0.135193], [1.838133, 4.694004, 24.011017], [1.694732, 4.613133, 32.08698], [1.681072, 4.589981, 40.173537], [4.656417, 4.130329, 24.809851], [4.615226, 4.096948, 32.954906], [4.600473, 4.082162, 41.047727], [4.639989, 4.154849, 0.117135], [0.60506, 0.149942, 26.453137], [0.596085, 0.179719, 34.541845], [0.592463, 0.160995, 42.615649], [2.315336, 3.164854, 26.395601], [2.282694, 3.111125, 34.497405], [2.262775, 3.097641, 42.568654], [1.126487, 1.717829, 28.905936], [1.105997, 1.698593, 37.025948], [1.088396, 1.689112, 45.08745], [4.13085, 1.121064, 27.962131], [4.102499, 1.086413, 36.113876], [4.092724, 1.063903, 44.194034], [1.711127, 4.681416, 28.964542], [1.706625, 4.673209, 37.037252], [1.717441, 4.673389, 45.096664], [4.730729, 4.073888, 28.019587], [4.703128, 4.061028, 36.125179], [4.70736, 4.033696, 44.220992], [5.464145, 5.856547, 22.316882], [5.217987, 5.606523, 30.507052], [5.213039, 5.579902, 38.609283], [5.266212, 5.604948, 46.650467], [3.541761, 2.666566, 30.550594], [3.52643, 2.648497, 38.653722], [3.471422, 2.647662, 46.688492], [0.088502, -0.040462, 24.441534], [-0.011967, -0.029421, 32.525822], [-0.021228, -0.04946, 40.609832], [2.920122, 2.901475, 24.438698], [2.909033, 2.891579, 32.525822], [2.898053, 2.872405, 40.611956], [2.969873, 2.964844, -0.037799], [-0.000512, -0.028396, 28.470355], [-0.016438, -0.041189, 36.575564], [-0.004126, -0.061089, 44.626348], [2.92975, 2.911589, 28.470487], [2.904562, 2.879811, 36.575564], [2.882263, 2.864147, 44.635326], [2.997036, 5.611919, 26.345353], [2.962396, 5.565982, 34.516234], [2.955807, 5.54824, 42.598326], [5.810336, 2.635877, 26.418049], [5.776352, 2.626673, 34.524015], [5.76316, 2.6065, 42.6045], [2.914459, 0.205205, 22.423498], [2.853754, 0.215861, 30.534336], [2.846728, 0.193639, 38.634894], [2.858585, 0.182361, 46.71103], [0.052621, 3.156668, 30.515966], [0.032772, 3.132949, 38.627113], [-0.01345, 3.094174, 46.695037]]}}, "run_times": ["r²SCAN relaxation of a strained layer in the DFT code, 4 runs (20 atoms): 37 to 109 s each on 16 vCPUs (AMD EPYC, Intel Xeon).", "r²SCAN bands and permittivity of a strained layer in the DFT code, 2 runs (20 atoms): 99 to 198 s each on 16 vCPUs (AMD EPYC, Intel Xeon).", "r²SCAN, HSE06, dielectric-dependent hybrid and spin–orbit levels of a strained layer in the DFT code, 2 runs (20 atoms): 189 to 356 s each on 16 vCPUs (AMD EPYC).", "r²SCAN relaxation of the superlattice (120 atoms): 660 s on 16 vCPUs (Intel Xeon).", "r²SCAN levels of a strained layer in the DFT code, without and with spin–orbit coupling (20 atoms): 8 s on 32 vCPUs (AMD EPYC).", "dielectric-dependent hybrid levels of a strained layer in the DFT code, without and with spin–orbit coupling (20 atoms): 40 s on 32 vCPUs (Intel Xeon)."]}